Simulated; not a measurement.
{"formula": "Pd3Au3Zn2", "space_group": "P-62m", "property": "optical response and colour of a metal", "method": {"name": "r²SCAN", "program": "dft", "known_error": "In our tests on 21 metals, its reflectance near 633 nm missed the measured one by 4 percentage points in the median, but by 19 to 28 in copper, TiN and AuAl₂, and in an earlier test by 38 in VN."}, "notes": ["The spectrum is that of independent particles, without local fields or spin–orbit coupling. The free electrons' damping isn't calculated, but taken as 0.1 eV. The transitions between bands are smeared by 0.1 eV, and their lifetimes, which would smooth peaks and dips, are left out.", "A reflectance is a flat surface's at normal incidence, and the colour is that of its mirror reflection in daylight. They and ε are means over polarisations. The film is free-standing and has that mean ε, and the sunlight is AM1.5G. The sphere is far smaller than the wavelength, and a value for a range is a mean over photon energy.", "r²SCAN puts the filled d bands of Au too high, so any transitions from them begin too low, in a true metal by some tenths of an eV.", "The lowest plasmon is taken as the first energy at which ε₁ rises through zero with an ε₂ under 2, or under 5 if that zero is sharp."], "values": {"unscreened_plasma_energy_of_free_electrons_eV": 6.34, "polarisation_of_plasmon_and_onset": "none, as they are those of the mean ε", "lowest_plasmon_eV": null, "interband_onset_eV": null, "reflectance_percent": {"450 nm": 54, "550 nm": 56, "633 nm": 57, "650 nm": 57}, "permittivity_at_633_nm": {"ε1": -5.4, "ε2": 16}, "interband_ε2": {"0.5 eV": 64, "0.75 eV": 33, "1 eV": 17, "1.25 eV": 15, "1.5 eV": 16, "2 eV": 16, "3 eV": 9.9, "5 eV": 4.8}, "plasmonic_quality_−ε1/ε2_at_633_nm": 0.33, "colour_CIELAB": {"L*": 80, "a*": 0, "b*": 2, "C*": 2}, "sunlight_absorbed_by_an_opaque_piece_percent": 34, "daylight_through_a_10_nm_film_percent": 29, "width_of_hyperbolic_range_eV": 0.0, "absorption_of_a_small_sphere_in_water_um2_per_um3": {"400 to 700 nm": 21, "700 to 1350 nm": 5.7}, "mean_interband_ε2_from_800_to_2500_nm": 26}, "structure": {"cell": {"a": 7.017, "c": 2.93}, "sites": [["Pd", "3f", 0.4, 0, 0], ["Au", "3g", 0.7614, 0, 0.5], ["Zn", "2d", "1/3", "2/3", 0.5]], "relaxed_in": "r²SCAN", "starting_structure": "a calculated one from the Alexandria database"}, "ground_state": {"method": "r²SCAN", "program": "dft", "energy_above_hull_meV_per_atom": 32, "magnetic_order": "none"}, "notes_on_the_results": {"notes": ["The free electrons' plasma energy is 6.34 eV (6.3 across c and 6.4 along c). The mean ε₁ first rises through zero at 5.19 eV, but with an ε₂ of 4.5 that is too damped to count as a plasmon. With such a loss a zero counts only if its width is under a fifth of its energy, and this one's width is 3.83 eV. The mean ε has no plasmon up to 24 eV.", "The mean ε₂ of the transitions between bands is already over 1 at 0.3 eV, the lowest energy that is looked at, so no onset is given.", "At 633 nm, depending on the polarisation, it reflects 54% across c and 64% along c, a contrast of 10 points.", "The absorption of a small sphere of it in water has no strong, clear peak between 0.5 and 5 eV, but rises to 77 μm² per μm³ by 5 eV. The sphere's plasmon needs ε₁ near −3.5 and a small ε₂.", "From 4.62 eV to 5.36 eV, ε₁ is negative for one polarisation and positive for another, and that is the widest of several such stretches. But to count as hyperbolic it has to be larger in size than ε₂ in both, and no such range is 0.05 eV wide. Within that stretch it comes nearest at 5.11 eV, where ε is −0.49 + 4.7i across c and 0.47 + 4.6i along c."]}, "run_times": {"this_property": ["r²SCAN single point with independent-particle optics (8 atoms, 540 k-points, 125 bands, k·p interpolation between the k-points): 53 s on 4 vCPUs (AMD EPYC)."]}}